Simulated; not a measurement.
{"formula": "AgCuCdGeSe4", "space_group": "I-4", "property": "point defect", "of": {"defect": "Ge vacancy"}, "method": {"name": "HSE06 supercell at one k-point, with the atoms held where r²SCAN+rVV10 left them after a search in PBEsol, and corrected for its size", "program": "VASP 6.6.1, with our DFT code for the band gap and the permittivities, and pydefect 0.10.1 for the correction", "known_error": "This sort of defect wasn't checked systematically, but donors' levels deeper than 0.1 eV were 0.3 eV from measured ones on average, and anion vacancies' 0.5 eV."}, "notes": ["VASP then ran HSE06 on six of the defect's structures and on the perfect cell, with the atoms held. Those are the states that were stable in r²SCAN or might become so, and the hybrid hasn't tested any other charge. The valence-band top is the perfect cell's highest level, moved by r²SCAN's step from its k-point to the true top, and the gap of 0.8 eV is HSE06's by our DFT code.", "The remaining notes are on the crystal's structure and ground state.", "r²SCAN+rVV10 puts Cu's and Ag's filled d levels too high, so such a compound's gap is typically 0.6 to 1.1 eV too narrow, and can close."], "caution": "Some of these results are doubtful; see the notes after them.", "structure": {"cell": {"a": 5.863, "c": 11.303}, "sites": [["Ag", "2a", 0, 0, 0], ["Cu", "2b", 0, 0, 0.5], ["Cd", "2c", 0, 0.5, 0.25], ["Ge", "2d", 0, 0.5, 0.75], ["Se", "8g", 0.2134, 0.2544, 0.6222]], "relaxed_in": "r²SCAN+rVV10", "starting_structure": "a calculated one from the Open Quantum Materials Database"}, "values": {"host_band_gap_eV": 0.81, "further_charges_may_be_stable": true}, "ground_state": {"method": "r²SCAN+rVV10", "program": "our DFT code", "energy_above_hull_meV_per_atom": 13, "magnetic_order": "none"}, "notes_on_the_results": {"notes": ["Charges from +2 to −4 were calculated, in a supercell of 48 atoms whose images lie 10.9 Å apart. There, at one mean-value k-point, away from Γ, VASP relaxed 34 defect structures with PBEsol, and then, with r²SCAN+rVV10, the best at each charge that the defect held. A relaxation stops, often at its first step in the second functional, once it is predicted to gain under 4 meV more in the first or 8 meV in the second, and that gain is counted. One that runs out of steps may have up to 50 meV left. The size correction (after Kumagai and Oba) uses a static permittivity of 11.8 to 12.9 by axis, from our DFT code's perturbation theory with r²SCAN. That functional gives this crystal a direct gap of only 0.16 eV, so the permittivity is a rough one, from a coarse k-mesh that avoids the points of high symmetry.", "As the Fermi level rises through the gap, the defect's charge goes from +2 to +1, then −2. (+2/+1) lies 0.39 eV above the valence-band top and 0.43 eV below the conduction-band bottom. (+1/−2) lies 0.70 eV above the valence-band top and 0.12 eV below the conduction-band bottom. It takes more than one electron at once, but there the charge 0 lies 0.02 eV higher and −1 lies 0.04 eV higher, so near that a negative U isn't shown.", "Counting from the valence-band top, the study from r²SCAN+rVV10's energies, in the same gap, has (+2/−1) unsettled at 0.25 eV; (−1/−2) at 0.79 eV. Not all of that study's levels are settled.", "At a charge of −2, with two unpaired electrons and 56% of the atoms' spin on four Se and one Cu, its 4 nearest Se (at first 2.39 Å away) move about 0.2 Å inwards. At a charge of +1, with one unpaired electron and 74% of the atoms' spin on four Se, one Se atom nearby moves 2.5 Å, into the empty site, and then has 3 Se at 2.49 to 2.58 Å. At a charge of +2, one Se atom nearby moves 2.3 Å, into the empty site, and then has 3 Se at 2.45 Å.", "At a charge of −2 or above, the vacancy's holes can bond the anions around it in many ways. So further starting structures brought those anions together, or moved one towards the empty site. The most promising new structures, if any, were also relaxed in r²SCAN+rVV10, and count where it finds them clearly lower. A still lower one isn't ruled out. That near the conduction-band bottom, and at so high a charge, (+1/−2) may not lie in the gap at all, given the error of the correction for the cell's size.", "Each charge's spin was chosen at a k-point that splits degenerate levels, and in PBEsol unless another came close there, so a higher one may be the true one. At a charge of +1 and +2 it has in effect become Se on Ge's site beside a vacancy of Se. No barrier to that change was calculated, so a plain vacancy may persist, with other levels. Only the nearest neighbours are listed, so longer bonds may be left out."]}, "run_times": {"this_property": ["Our DFT code, r²SCAN single point, 2 runs (8 atoms): 11 s (4×4×4 k-mesh) and 22 s (200 k-points) on 4 vCPUs (AMD EPYC).", "Our DFT code, r²SCAN single point with band energies, 3 runs (8 atoms): from 16 s (128 k-points, bands at 3 k-points) to 35 s (128 k-points, bands at 97 k-points) on 4 vCPUs (AMD EPYC), summing to 67 s.", "Our DFT code, HSE06 single point with band energies, 2 runs (8 atoms, 75 k-points): 71 s (bands at 3 k-points) and 2.5 min (bands at 1 k-point) on 16 vCPUs.", "Our DFT code, HSE06 single point (8 atoms, 75 k-points): 42 s on 16 vCPUs (AMD EPYC).", "Our DFT code, r²SCAN DFPT permittivity and Born charges with their ground state (8 atoms, 4×4×4 k-mesh): 3.6 min on 16 vCPUs (AMD EPYC).", "Our DFT code, r²SCAN DFPT Γ-point phonons with their ground state (8 atoms, 4×4×4 k-mesh): 11 min on 16 vCPUs (AMD EPYC).", "pydefect, finite-size charge corrections, 40 runs: 2 to 4 s each on 4 vCPUs, summing to 86 s.", "Its runs, timed or not, include those on the perfect crystal, and the semilocal search for the defect's structures."]}}